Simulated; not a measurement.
{"formula": "K2Mg2SbAs", "space_group": "P4mm", "property": "Bader charges", "method": {"name": "r²SCAN+rVV10, with Bader's analysis of the density", "program": "our DFT code", "known_error": "In our tests on over 100 crystals, our DFT code's and VASP's mean charges of an element differed by 0.01 e in the median, and by about 0.3 e at most, in perchlorates, where our DFT code's match a calculation with all the electrons."}, "notes": ["A Bader charge is not an oxidation state: in a salt it's usually smaller, and in an alloy it also counts how the atoms share the space.", "Our own script averages the atoms' charges, and gives any maximum of the density on a bond between two like atoms of a non-metal or metalloid to those atoms.", "The values leave out spin–orbit coupling.", "The remaining notes are on the crystal's structure and ground state.", "The gap in r²SCAN+rVV10 is typically 20 to 30% too narrow, by our tests.", "With spin–orbit coupling a gap in r²SCAN+rVV10 is usually too narrow, so it needn't be nearer the real one than the gap without."], "structure": {"cell": {"a": 4.663, "c": 7.961}, "sites": [["K", "1a", 0, 0, 0], ["K", "1b", 0.5, 0.5, 0.2871], ["Mg", "2c", 0.5, 0, 0.6594], ["Sb", "1a", 0, 0, 0.4486], ["As", "1b", 0.5, 0.5, 0.8415]], "relaxed_in": "r²SCAN+rVV10", "starting_structure": "a calculated one from the Open Quantum Materials Database"}, "values": {"mean_charges_e": {"K": 0.75, "Mg": 1.56, "Sb": -2.29, "As": -2.33}, "mean_basin_volumes_Å3": {"K": 23.7, "Mg": 7.3, "Sb": 58.5, "As": 52.4}}, "ground_state": {"method": "r²SCAN+rVV10", "program": "our DFT code", "energy_above_hull_meV_per_atom": 15, "magnetic_order": "none"}, "run_times": {"this_property": ["Our DFT code, r²SCAN+rVV10 single point with Bader charges (6 atoms, 216 k-points): 10 s on 4 vCPUs (AMD EPYC)."]}}